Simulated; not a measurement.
{"film": "amorphous Ga₂O₃", "defect": "an added water molecule", "series": "Water molecules in amorphous Ga₂O₃, from site to site", "method": "Plane-wave PAW DFT in our DFT code, at the one k-point (¼, ¼, ¼) and at the film's own fixed lattice. r²SCAN found the structures, with the middle of a smooth cutoff at 330 eV in the searches and then at 540 eV. HSE06, DD-PBE0 and HISS are single points at those structures, at 510 eV. DD-PBE0 has 1/ε∞ = 0.307 of exact exchange, by the film's calculated ε∞, and HISS is a double range-separated hybrid. An even number of electrons was relaxed without spin, and then tested for a lower magnetic state in r²SCAN, but not in the hybrids. \"HSE06, relaxed\" is no single point, but has each structure converged again in HSE06. At each charge DFT relaxed starting structures about the site. Where a first round of those gave a form of the wanted sort, with an even number of electrons, a learned potential proposed more. The lowest form of that sort was taken, which needn't be the lowest in the cell. Where hops were searched, it then settled, step by step, into any lower minimum that it reaches with its charge kept, either over less than 0.2 eV or, if that minimum is no hop away, by a way no higher than its lowest hop. The film wasn't annealed about it. Only the neutral molecule was searched, whole or split into two hydroxyls. For those, each H in turn was also tried on every O within 6 Å of the chosen one, so they needn't be neighbours. The first starts lay within about 3.5 Å of the chosen O, and were followed wherever they relaxed to. No dispersion correction was added, which would lower a molecule's energy in the film. Its turning and rattling are treated as harmonic vibrations, which is crude in a wide void. A formation energy counts from the free molecule at rest. The edges are from a 2×2×2 mesh through Γ. Electrons that spread over more than a quarter of the atoms are the band's, and give no value. Atoms' charges and spins, lengths and harmonic wavenumbers are r²SCAN's, the last with all but the defect's own atoms held. A free energy adds the ideal gases, those atoms' modes and an O₂'s spin states, less the chosen O's three modes for each O of the film that those atoms include or replace, and no other change in the film's vibrations or edges. To see whether the glass itself had relaxed, each of r²SCAN's forms was undone and relaxed, which can miss a gain. A form one hop away wasn't, and may include one. It's the end of a hop that was recorded, and others may end lower. In, Ga and Zn count as bonded to O, F or N within 2.65, 2.35 and 2.5 Å, and to Cl within 0.35 more. Two anions are bonded within 2.1 Å, or 2.3 with Cl. A metal's count of O leaves out an added O₂. Its bond to O is broken or made if it passes that length by 0.15 Å on both sides. Coordinates are in Å from the middle of the defect's anions, or from the O that has most of a lone hole, as are a form's distances to the chosen site and to other forms. The film's change leaves out any atom that is added or taken out, with its bonds.", "film's_making": "The film is modelled by 8 cubic, periodic and stoichiometric cells of 180 atoms, with no surface and no hydrogen of their own. A learned potential cooled each from a melt, at 10 K/ps from 1,900 to 700 K, at no pressure. r²SCAN relaxed the cells to zero pressure, though a cube keeps a shear stress of about 1 GPa, and aged them: it put a vacancy (neutral, and +2) or a proton at each O, or a hydride beside each metal atom, relaxed, undid that and relaxed again, and kept any form that was over 0.04 eV lower with no O–O or metal–metal bond. A wider search can still find lower ones. A sputtered or ALD film isn't made so, and its structure may differ.", "known_errors": "At 30 sites of ten such defects in three compositions, r²SCAN's search was repeated with up to twice the starts and other random shakes. Of their 55 forms, 51 kept their energy within 0.05 eV. The other four differed by 0.3 to 0.5 eV (20 to 35% of r²SCAN's mean gap), two each way, so a search can miss a lower form. In cells four times as large, relaxed again in r²SCAN at the lower cutoff and with no new search, 55 formation energies moved by 0.13 eV, and 39 levels by 0.12 (root mean squares; both about 9% of that gap). Those of charged added O, of two holes and of two trapped electrons moved by up to 0.5. At the same structures, 16 r²SCAN levels differed in VASP by 0.04 eV, and 47 formation energies by 0.08 (root mean squares; 3 and 6% of that gap).", "lab_check": "No energy or level of this defect in an amorphous film was compared with a measurement, so those and their trends with composition are unchecked. In crystals, the enthalpies of making Zn(OH)₂, GaOOH and In(OH)₃ from their metals' oxides and water vapour were compared with measured ones, at 298 K and with r²SCAN's harmonic modes. HSE06's were 20% off (0.14 eV for each H₂O; a root mean square), within our bar of 0.2 eV, DD-PBE0's 19%, HISS's 18% and r²SCAN's 6%. HSE06's changes between metals were off by 97% of the measured changes (0.2 eV), which misses our bar of 50%, mostly as it binds GaOOH's water too weakly. The other hybrids' were about as far off, and r²SCAN's by 25%.", "cell": {"atoms": "Ga72 O108", "side_Å": 12.74, "film's_density_g/cm³": 5.26}, "site": "cell 3, site 82, an O that was chosen beside its cell's widest void", "cell's_gap_eV": {"r²SCAN": 2.41, "HSE06": 3.58, "DD-PBE0": 4.88, "HISS": 4.64, "HSE06, relaxed": 3.61}, "charges": [{"charge": "0", "starting_structures": "189", "it_is": "two hydroxyls", "its_anions": [{"atom": "O", "its_metals_(and_how_many_O_each_has)": "Ga at 1.92 Å (5 O), Ga at 1.94 Å (5 O)", "Bader_charge_e": -1.3}, {"atom": "O", "its_metals_(and_how_many_O_each_has)": "Ga at 1.88 Å (5 O), Ga at 1.95 Å (6 O)", "Bader_charge_e": -1.3}], "hydrogen": [{"nearest_O_Å": 0.975, "next_O_Å": 1.89, "between_those_O_Å": 2.72, "nearest_O's_metals": "Ga at 1.92 Å (5 O), Ga at 1.94 Å (5 O)", "other_H_Å": 5.104, "Bader_charge_e": 0.63}, {"nearest_O_Å": 0.978, "next_O_Å": 1.74, "between_those_O_Å": 2.68, "nearest_O's_metals": "Ga at 1.88 Å (5 O), Ga at 1.95 Å (6 O)", "other_H_Å": 5.104, "Bader_charge_e": 0.62}], "from_the_chosen_site_Å": 3.42, "film's_change": {"furthest_move": "O by 0.77 Å", "move_over_0.5_Å": "1 O", "bonds_broken": "1 Ga–O"}, "atoms_within_3.5_Å_xyz": "Ga -0.46 0.75 -0.39; O 0.47 -0.88 -0.87; O -1.00 0.49 1.41; Ga 0.37 -2.03 0.57; O 1.13 1.83 -0.57; H 1.85 0.94 0.92; O 1.78 0.10 1.43; O -1.78 -0.10 -1.43; Ga 0.44 0.04 2.80; O -1.31 2.41 -0.82; Ga 2.19 0.90 -1.74; O 0.14 -1.77 2.42; H -2.57 0.45 -1.57; O -1.19 -2.88 0.11; Ga 0.35 -1.60 -2.77; Ga -2.35 -1.95 -1.16; Ga -2.81 0.17 1.72; O 3.27 -0.46 -1.10", "its_own_atoms'_wavenumbers_cm⁻¹": [3533, 3404, 1198, 1040, 876, 619, 603, 525, 454, 453, 274, 267], "formation_energy_eV": {"r²SCAN": -0.53, "HSE06": -0.25, "DD-PBE0": -0.36, "HISS": -0.52, "HSE06, relaxed": -0.24}, "to_add_for_a_free_energy_eV": {"against": "0.01 bar of H₂O", "100 °C": 0.9}, "lowest_form_of_the_other_sort": {"it_is": "a whole molecule", "its_anions": [{"atom": "O", "its_metals_(and_how_many_O_each_has)": "Ga at 2.28 Å (6 O)", "Bader_charge_e": -1.29}], "hydrogen": [{"nearest_O_Å": 0.988, "next_O_Å": 1.66, "between_those_O_Å": 2.54, "nearest_O's_metals": "Ga at 2.28 Å (6 O)", "other_H_Å": 1.599, "Bader_charge_e": 0.63}, {"nearest_O_Å": 0.991, "next_O_Å": 1.71, "between_those_O_Å": 2.7, "nearest_O's_metals": "Ga at 2.28 Å (6 O)", "other_H_Å": 1.599, "Bader_charge_e": 0.63}], "from_the_chosen_site_Å": 2.75, "film's_change": {"furthest_move": "O by 0.61 Å", "move_over_0.5_Å": "1 O"}, "atoms_within_3.5_Å_xyz": "O 0.00 0.00 0.00; H -0.42 -0.14 0.89; H 0.75 -0.65 -0.09; Ga -1.37 -0.05 -1.82; O -0.57 0.45 2.43; O -0.90 1.75 -1.64; O -1.37 -1.86 -1.19; Ga 0.82 2.30 -1.10; O 2.05 -1.76 0.01; Ga 0.82 1.78 1.88; O 0.26 -0.62 -2.74; O 1.90 2.12 0.44; Ga -2.00 2.33 -0.22; O -0.43 3.03 0.61; O 1.92 0.21 2.48; O 2.26 1.34 -1.91; Ga 0.59 -0.89 3.20; O -3.18 0.78 -0.91; Ga 3.00 -0.78 1.42; O 0.37 -2.55 2.27; Ga -0.04 -2.42 -2.44; Ga 1.01 -3.34 0.29", "its_own_atoms'_wavenumbers_cm⁻¹": [3250, 3188, 1640, 925, 814, 698, 344, 298, 220], "formation_energy_eV": {"r²SCAN": 0.05, "HSE06": 0.4, "DD-PBE0": 0.38, "HISS": 0.37, "HSE06, relaxed": 0.39}, "to_add_for_a_free_energy_eV": {"against": "0.01 bar of H₂O", "100 °C": 0.86}}}], "two_hydroxyls_over_the_whole_molecule_eV": {"r²SCAN": -0.59, "HSE06": -0.65, "DD-PBE0": -0.74, "HISS": -0.89, "HSE06, relaxed": -0.64}, "note_on_the_runs": "A run of rough relaxations has up to four, with the time of all and the steps of the longest.", "run_times": ["rough r²SCAN relaxations of a search, in our DFT code, 50 runs (180 to 183 atoms): 204 to 6,302 s each on 4 vCPUs (AMD EPYC, Intel Xeon).", "relaxations with a learned potential, and not DFT (183 atoms): 7 s on one shared H100.", "r²SCAN relaxation and single point, in our DFT code, 3 runs (180 to 183 atoms): 224 to 360 s each on 8 vCPUs (AMD EPYC, Intel Xeon).", "single points in HSE06, DD-PBE0, HISS, with the search for lower states, in our DFT code, 2 runs (183 atoms): 38 to 47 s each on one H100.", "HSE06 relaxation and single point, in our DFT code, 2 runs (183 atoms): 22 to 36 s each on one H100.", "r²SCAN force constants by finite differences, in our DFT code, 3 runs (180 to 183 atoms): 322 to 1,109 s each on 8 vCPUs (AMD EPYC, Intel Xeon).", "the molecule H₂O in each method, with its modes, in our DFT code (3 atoms): 365 s on 8 vCPUs (Intel Xeon).", "rough r²SCAN relaxations of a search, in our DFT code (180 atoms): 42 s on 8 vCPUs (AMD EPYC).", "single points in HSE06, DD-PBE0, HISS, with the search for lower states, in our DFT code (180 atoms): 44 s on one H200.", "HSE06 relaxation and single point, in our DFT code (180 atoms): 22 s on one H200.", "single points in r²SCAN, HSE06, DD-PBE0, HISS, with the search for lower states, in our DFT code (180 atoms): 117 s on one H200.", "single points in HSE06, with the search for lower states, in our DFT code (180 atoms): 40 s on one H200."]}